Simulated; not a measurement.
{"material": "amorphous C₇₂H₂₈ at 2.498 g/cm³", "nominal_atomic_percent": {"C": 72.0, "H": 28.0}, "how_its_cells_were_made": "Learned potentials (NEPs) cooled 6 melts of about 122 atoms (starting temperature 4000 K) at 8.8 to 35 K/ps, at the stated density. Of several coolings of each, the amorphous one of lowest energy was annealed by the learned potential PET-MAD. The amorphous ones were 5 from NEP89. VASP, in r²SCAN+rVV10 without spin, then relaxed each glass's atoms at 0 K. Springs hindered gas molecules from forming while it was hot. The density is an input. So fast a quench leaves far more dangling bonds than a real film has, and the composition may really crystallise or unmix.", "remarks": ["Some of these results are doubtful; see the notes after them."], "cells": 5, "density": {"method": "It's an input.", "g_per_cm3": 2.5}, "pressure": {"method": "The static pressure at that density, in r²SCAN+rVV10 by our DFT code.", "known_error": "It was within 1.5 GPa of VASP's in 19 films. It depends on the quench, and isn't a prediction of a deposited film's stress.", "caution": "Some of these results are doubtful; see the notes after them.", "gpa": 15.7, "notes_on_the_results": {"caution": ["At this density the quenched network is strongly compressed, so the values below aren't those of a film that is free of stress."]}}, "thermal_conductivity": {"method": "Calculated by the harmonic theory of Allen and Feldman, in r²SCAN+rVV10 without spin, by our plane-wave PAW DFT code. That relaxed each cell's atoms again at its volume, to 0.003 eV/Å, and found its force constants by perturbation theory, at 500 eV and the k-point (¼, ¼, ¼). They were interpolated to 4×4×4 wavevectors. The long-ranged forces of the Born charges are left out in every cell, where the filled and empty levels at that k-point, which may be a defect's, lie within 0.5 eV, and the levels there are smeared by 0.05 eV. A mode's diffusivity sums its couplings to the others by the heat flux, and we gave that sum's delta function a Gaussian's standard deviation of 2.8 to 2.9 meV, which is four spacings of the lower half of the modes. The modes have Bose–Einstein statistics, and the structure is frozen at every temperature. Anharmonicity, the long free paths of sound waves, any electrons' heat and a film's interfaces are left out.", "known_error": "It failed its check, and can read far too low. For 17 films of silicon nitride, silicon and carbon at room temperature, it gave a median 0.7 of the measured value, and 0.4 to 1.0 for eight in ten. It told them apart no better than one constant does. Hydrogenated silicon came out at a third of the measured value, and a bulk diamond-like carbon at under a tenth. Three carbon films read 0.8 to 1.5 at room temperature, and 0.4 to 0.9 at 100 K.", "numerical_tests": "In tests on ten networks' cells, more k-points moved the value at 300 K by 1% or less, and the Born charges' forces by up to 3%. Twice the atoms raised silicon's by 11%. VASP's force constants, with our own sum, agreed within about 1% in one cell.", "cautions": ["Some of these results are doubtful; see the notes after them."], "at_300_k_w_per_m_k": 1.73, "its_standard_error_over_the_cells": 0.06, "by_cell_at_300_k_w_per_m_k": {"1": 1.62, "2": 1.81, "3": 1.76, "4": 1.57, "5": 1.9}, "thermal_diffusivity_at_300_k_mm2_per_s": 0.889, "by_temperature_w_per_m_k": {"100 K": 0.424, "150 K": 0.779, "200 K": 1.13, "250 K": 1.45, "300 K": 1.73, "400 K": 2.16, "500 K": 2.45, "600 K": 2.65}, "notes_on_the_results": {"cautions": ["In every cell, halving or doubling the Gaussian changes the value at 100 K by 26 to 32%."]}}, "minimum_thermal_conductivity": {"method": "Cahill and Pohl's formula, for comparison, with the speeds of sound from Voigt's averages of VASP's r²SCAN+rVV10 elastic constants. For those a learned potential proposed how the ions follow a strain.", "known_error": "For 17 films, the value at 300 K was a median 0.75 of the measured one, and 0.55 to 1.5 for eight in ten. It told them apart no better than one constant does.", "longitudinal_and_transverse_speeds_km_per_s": [13.4, 7.84], "at_300_k_w_per_m_k": 2.0, "at_high_temperature_w_per_m_k": 4.9}, "thermodynamics": {"method": "Our harmonic sums over the same r²SCAN+rVV10 modes of our DFT code, at constant volume.", "known_error": "They weren't checked against measurements. They leave out anharmonicity, expansion, the glass transition and the configurational entropy.", "heat_capacity_j_per_g_k": {"100 K": 0.101, "150 K": 0.241, "200 K": 0.41, "250 K": 0.593, "300 K": 0.779, "400 K": 1.13, "500 K": 1.42, "600 K": 1.66}, "vibrational_entropy_at_300_k_j_per_k_and_mole_of_atoms": 3.86, "zero_point_energy_mev_per_atom": 215.0}, "vibrations": {"method": "Our sums over the same harmonic r²SCAN+rVV10 modes and Allen–Feldman diffusivities of our DFT code, with the cells pooled. A participation ratio is 1 where all atoms share a mode's energy equally.", "known_error": "They weren't checked against measurements. In four cells of various glasses, VASP's wavenumbers agreed within about 5 cm⁻¹ (root mean square). So small a cell describes the lowest band poorly, and overstates a localised mode's participation ratio.", "columns": ["per cent of the modes", "their mean diffusivity in mm²/s", "per cent of the conductivity at 300 K", "their mean participation ratio at Γ"], "by_wavenumber_per_cm": {"0 to 200": [1.6, 2.739, 16.6, 0.35], "200 to 400": [7.8, 1.156, 30.6, 0.38], "400 to 600": [12.2, 0.847, 26.3, 0.43], "600 to 800": [12.9, 0.726, 16.2, 0.42], "800 to 1000": [11.3, 0.568, 6.8, 0.37], "1000 to 1200": [13.7, 0.315, 2.6, 0.32], "1200 to 1400": [18.3, 0.149, 0.9, 0.26], "1400 to 1600": [10.0, 0.071, 0.1, 0.13], "1600 to 1800": [2.8, 0.028, 0.0, 0.05], "1800 to 2000": [0.1, 0.0, 0.0, 0.02], "2400 to 2600": [0.1, 0.0, 0.0, 0.01], "2600 to 2800": [0.2, 0.0, 0.0, 0.01], "2800 to 3000": [1.1, 0.002, 0.0, 0.01], "3000 to 3200": [5.0, 0.003, 0.0, 0.01], "3200 to 3400": [2.9, 0.002, 0.0, 0.01], "3400 to 3600": [0.1, 0.0, 0.0, 0.01]}}, "notes_on_the_results": {"remarks": ["1 of the 6 melts ended with crystallites or stacked layers, and is left out."]}, "run_times": ["r²SCAN+rVV10 relaxation, perturbation theory and Allen–Feldman sums in our DFT code, 5 runs (121 to 122 atoms): 290 to 405 s each on 16 vCPUs (AMD EPYC)."]}